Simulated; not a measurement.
{"material": "amorphous SiO₂/largely crystalline HfO₂ with an oxide layer of 75% Ti and 25% Lu", "family": "dipole layers between amorphous silica and largely crystalline hafnia", "design": {"dopant": "Ti", "codopant": "Lu", "share": 25}, "added_cations_1e14_per_cm2": {"Lu": 1.81, "Ti": 5.44}, "method": "Learned potentials made this structure. NEP89 quenched the two films, and PET-MAD relaxed them, and then, with every mass set to 25 u, melted the middle of the stack at 5000 K, held it at 3200 K for 4.5 ps, cooled it to 1400 K in 9 ps and then to 100 K, and relaxed it. r²SCAN at 500 eV (PAW, Γ point, dipole correction) then relaxed it for up to 12 steps, towards 0.12 eV/Å. Atoms tagged 0 stayed where the potentials put them, and those tagged 2 moved as one body. The undoped stacks' and crystalline oxides' values were calculated beforehand in the DFT code, with the same PAW files. A threshold shift is the vacuum step of a blank, which is the same stack with a layer of HfO₂, less this stack's.", "check_against_measurements": "This method missed its check: for six elements, differences between mean shifts were 0.32 V off, where 0.25 was allowed and predicting no change gives 0.44. That supports a large change's direction, and not its size. The other quantities are unchecked. No measured shift was compared for Lu. Measured with Ti alone, in other stacks: about +0.25 V for 1 nm of its oxide (Maeng et al., Applied Physics Letters 96, 082905, 2010).", "limits": "There is no silicon channel, gate metal or fixed charge, and the layer was put at the interface by hand. The potentials have no explicit long-range electrostatics. PET-MAD's energies favour large dipoles more than r²SCAN's do, so it probably exaggerates differences between layers. The slab's free faces can set its gap. The melt's height is fixed by an assumed volume for each oxide, which the added thickness mostly repeats.", "note": "This is one small glass. Its step scatters from glass to glass by 0.6 to 1.2 V, depending on the layer, so only the mean of many is a prediction. A state's shares are as the DFT code divides it among the atoms, and another division would give other shares.", "zero_of_the_shifts": "The blank only adds HfO₂ to HfO₂, which should shift nothing, yet its vacuum step lies 0.26 ± 0.05 V from that of the stack with no layer, for an unknown cause. So the zero of these shifts is unsure by about that much, and those from the blank were mostly more negative than the measured ones. This layer's mean shift is negative from the blank and positive from the stack with no layer, so the calculation doesn't show which way it moves a threshold.", "threshold_shift_of_all_cells_V": {"mean": -0.099, "standard_error": 0.064, "cells": 126, "mean_from_the_stack_with_no_layer": 0.167}, "r2SCAN": {"vacuum_step_hafnia_less_silica_eV": -1.529, "slab_gap_eV": 3.09, "highest_filled_state_shares": {"O": 0.95, "Si": 0.02, "Hf": 0.02, "Ti": 0.0, "Lu": 0.01}, "lowest_empty_state_shares": {"O": 0.19, "Si": 0.0, "Hf": 0.01, "Ti": 0.79, "Lu": 0.0}, "threshold_shift_V": -0.151, "largest_force_left_eV_per_angstrom": 0.084, "dopants": {"Lu": {"effective_coordination_number": 4.37, "oxygen_bond_angstrom": 2.138, "share_of_its_oxygens_on_Si": 0.78, "share_of_its_oxygens_on_Hf": 0.11}, "Ti": {"effective_coordination_number": 4.24, "oxygen_bond_angstrom": 1.877, "share_of_its_oxygens_on_Si": 0.38, "share_of_its_oxygens_on_Hf": 0.43}}, "Si_O_Si_bridges": 41, "oxygens_on_one_Si": 14, "O_O_bonds": 0}, "structure_from_the_learned_potentials": {"cell_angstrom": [10.5, 10.5, 29.0], "elements": "O O Si O O Si O Si Si O O O Si O O O O O O O O O O Si O O O O O Si Si O Si Si O O O O Si O O O O Si Si O Si Si Si O O Si Si O Si O O O Si O O O Si O Si O O Si O O O Si O O Hf O O O Hf O Hf O O O O O O Hf O O Hf O O O O O Hf O Hf O Hf O Hf O Hf Hf O Hf Hf Hf O Hf O O Hf O O Hf O Hf O Hf O O O O O O O O Hf Hf O Hf O O O O Hf O Hf O O O O Ti O O O O O Lu O Ti Ti Lu Ti O Ti O O Ti O O O O O", "tags": "10111001000001111011110001100110010111100010001010000010110100100001101012122121121112211211112112221122221222212121212211221221111211122221121211111111111111111111111", "positions_angstrom": [[6.791, 6.576, 11.037], [4.267, 9.809, 8.802], [2.074, 1.672, 11.473], [10.048, 2.912, 13.721], [0.532, 2.152, 11.46], [1.011, 0.326, 6.755], [6.202, 9.382, 6.882], [8.126, 9.1, 13.042], [4.406, 6.244, 7.224], [1.91, 1.123, 5.654], [3.037, 5.492, 7.614], [6.726, 3.792, 5.194], [10.164, 8.204, 6.642], [1.167, 6.537, 9.906], [7.958, 7.552, 13.505], [1.874, 0.375, 12.492], [8.562, 3.249, 11.559], [7.624, 4.59, 7.612], [2.402, 9.187, 10.542], [6.369, 5.494, 13.791], [3.108, 2.798, 12.061], [2.652, 1.181, 10.057], [8.337, 10.475, 7.872], [10.288, 6.881, 9.184], [7.386, 8.302, 8.921], [1.806, 4.022, 9.376], [7.828, 9.056, 11.418], [5.408, 3.419, 7.476], [9.9, 5.67, 8.178], [2.843, 9.54, 12.093], [5.905, 5.955, 12.249], [10.489, 1.35, 7.46], [3.357, 1.663, 6.18], [1.438, 5.1, 10.55], [8.288, 2.269, 6.541], [0.24, 4.66, 11.559], [2.691, 5.373, 11.512], [4.437, 7.53, 15.226], [7.737, 7.774, 10.429], [9.252, 4.658, 5.69], [2.946, 2.609, 7.461], [0.332, 9.541, 6.029], [4.285, 10.189, 12.145], [2.288, 4.052, 7.79], [7.985, 3.82, 6.222], [8.599, 2.178, 9.176], [7.608, 2.553, 10.428], [4.647, 9.438, 7.261], [2.787, 10.215, 9.338], [0.233, 6.815, 6.007], [1.908, 10.267, 7.979], [6.268, 4.406, 8.465], [8.918, 1.454, 7.779], [4.84, 5.424, 5.858], [3.143, 2.003, 16.213], [10.433, 8.205, 8.256], [2.489, 8.373, 13.129], [6.602, 3.705, 9.847], [7.622, 9.087, 7.536], [9.19, 7.075, 10.326], [4.16, 0.255, 6.408], [5.475, 5.844, 8.432], [10.057, 3.295, 12.108], [4.175, 7.852, 7.014], [10.364, 5.351, 6.646], [8.543, 8.26, 6.483], [1.026, 4.237, 6.788], [3.64, 4.321, 12.253], [7.008, 7.231, 15.944], [4.233, 2.712, 5.264], [6.781, 1.413, 11.158], [5.255, 3.833, 5.879], [3.374, 6.141, 18.032], [6.828, 0.777, 23.746], [6.884, 2.57, 19.717], [6.831, 4.277, 23.755], [1.577, 0.775, 23.746], [8.205, 1.09, 19.303], [2.872, 9.518, 23.377], [0.588, 9.551, 18.113], [7.159, 6.064, 19.73], [9.598, 2.525, 21.986], [5.802, 0.742, 20.144], [9.832, 1.395, 16.1], [5.452, 2.536, 18.317], [9.269, 7.777, 23.798], [6.876, 6.024, 21.794], [4.624, 4.449, 18.1], [6.116, 4.531, 16.323], [6.873, 9.527, 21.788], [1.992, 5.981, 19.628], [0.477, 0.653, 20.098], [5.88, 6.144, 18.192], [8.272, 7.794, 19.843], [6.877, 2.534, 21.792], [2.627, 1.89, 17.786], [9.843, 4.36, 18.498], [1.625, 6.021, 21.794], [2.875, 2.521, 23.38], [6.829, 7.778, 23.747], [7.18, 9.604, 19.597], [8.232, 4.202, 19.748], [8.124, 9.524, 23.372], [4.345, 9.52, 21.986], [0.211, 0.775, 22.272], [8.125, 2.523, 23.376], [5.757, 7.779, 20.164], [8.125, 6.024, 23.379], [2.873, 6.019, 23.381], [0.21, 7.774, 22.273], [4.018, 7.771, 23.804], [4.435, 0.621, 18.326], [4.023, 4.269, 23.806], [9.127, 5.281, 15.266], [5.459, 7.771, 22.276], [0.517, 7.774, 20.068], [4.347, 6.022, 21.993], [9.84, 0.656, 18.107], [1.576, 7.771, 23.749], [0.214, 4.274, 22.276], [5.695, 4.391, 20.089], [1.902, 9.513, 19.694], [9.269, 0.772, 23.797], [9.596, 9.525, 21.98], [8.537, 6.064, 17.994], [4.017, 0.766, 23.799], [1.627, 2.531, 21.793], [3.065, 7.712, 20.013], [0.558, 4.388, 20.16], [3.061, 0.765, 19.945], [4.49, 7.8, 18.548], [5.464, 4.274, 22.28], [3.006, 4.099, 19.422], [1.815, 2.396, 19.64], [3.817, 3.559, 16.208], [4.349, 2.524, 21.992], [1.623, 9.522, 21.79], [9.272, 4.272, 23.8], [5.458, 0.772, 22.274], [8.453, 3.573, 17.054], [9.785, 7.903, 18.368], [1.58, 4.274, 23.754], [8.564, 9.515, 18.044], [9.597, 6.024, 21.99], [4.366, 0.937, 16.322], [6.269, 7.674, 14.352], [2.048, 1.68, 15.108], [10.098, 7.647, 16.344], [5.535, 2.615, 14.012], [0.466, 4.136, 16.507], [0.597, 6.064, 18.095], [0.328, 0.844, 14.199], [6.681, 9.584, 13.789], [3.279, 6.967, 14.036], [0.334, 6.111, 15.979], [5.796, 0.818, 12.85], [7.639, 5.614, 16.378], [0.105, 2.513, 18.51], [5.15, 4.082, 14.802], [4.955, 7.188, 12.776], [5.784, 9.49, 18.191], [9.628, 3.307, 15.701], [9.346, 10.028, 13.448], [3.277, 9.396, 18.158], [1.747, 6.415, 14.94], [3.665, 4.871, 13.795], [5.119, 4.637, 11.686]]}, "structure_after_r2SCAN": {"cell_angstrom": [10.5, 10.5, 29.0], "elements": "O O Si O O Si O Si Si O O O Si O O O O O O O O O O Si O O O O O Si Si O Si Si O O O O Si O O O O Si Si O Si Si Si O O Si Si O Si O O O Si O O O Si O Si O O Si O O O Si O O Hf O O O Hf O Hf O O O O O O Hf O O Hf O O O O O Hf O Hf O Hf O Hf O Hf Hf O Hf Hf Hf O Hf O O Hf O O Hf O Hf O Hf O O O O O O O O Hf Hf O Hf O O O O Hf O Hf O O O O Ti O O O O O Lu O Ti Ti Lu Ti O Ti O O Ti O O O O O", "tags": "10111001000001111011110001100110010111100010001010000010110100100001101012122121121112211211112112221122221222212121212211221221111211122221121211111111111111111111111", "positions_angstrom": [[6.849, 6.645, 10.966], [4.267, 9.809, 8.802], [2.167, 1.758, 11.385], [10.174, 2.873, 13.652], [0.603, 2.162, 11.369], [1.011, 0.326, 6.755], [6.202, 9.382, 6.882], [8.342, 9.14, 12.965], [4.406, 6.244, 7.224], [1.91, 1.123, 5.654], [3.037, 5.492, 7.614], [6.726, 3.792, 5.194], [10.164, 8.204, 6.642], [1.189, 6.556, 9.874], [8.195, 7.578, 13.387], [2.069, 0.479, 12.431], [8.671, 3.352, 11.495], [7.624, 4.59, 7.612], [2.429, 9.235, 10.549], [6.539, 5.592, 13.664], [3.148, 2.914, 11.981], [2.744, 1.232, 9.988], [8.337, 10.475, 7.872], [10.288, 6.881, 9.184], [7.386, 8.302, 8.921], [1.842, 4.035, 9.385], [7.937, 9.138, 11.367], [5.408, 3.419, 7.476], [9.9, 5.67, 8.178], [2.983, 9.611, 12.052], [5.982, 6.02, 12.157], [10.489, 1.35, 7.46], [3.357, 1.663, 6.18], [1.524, 5.149, 10.54], [8.288, 2.269, 6.541], [0.396, 4.681, 11.617], [2.81, 5.481, 11.439], [4.714, 7.589, 15.202], [7.803, 7.836, 10.411], [9.252, 4.658, 5.69], [2.946, 2.609, 7.461], [0.332, 9.541, 6.029], [4.46, 10.175, 12.039], [2.288, 4.052, 7.79], [7.985, 3.82, 6.222], [8.599, 2.178, 9.176], [7.671, 2.605, 10.439], [4.647, 9.438, 7.261], [2.802, 10.239, 9.322], [0.233, 6.815, 6.007], [1.908, 10.267, 7.979], [6.268, 4.406, 8.465], [8.918, 1.454, 7.779], [4.84, 5.424, 5.858], [3.531, 1.977, 16.018], [10.433, 8.205, 8.256], [2.649, 8.514, 13.173], [6.624, 3.705, 9.843], [7.622, 9.087, 7.536], [9.238, 7.104, 10.351], [4.16, 0.255, 6.408], [5.475, 5.844, 8.432], [10.161, 3.309, 12.057], [4.175, 7.852, 7.014], [10.364, 5.351, 6.646], [8.543, 8.26, 6.483], [1.026, 4.237, 6.788], [3.734, 4.412, 12.188], [7.325, 7.275, 15.848], [4.233, 2.712, 5.264], [6.916, 1.457, 11.223], [5.255, 3.833, 5.879], [3.905, 6.119, 17.832], [7.391, 0.775, 23.527], [7.424, 2.575, 19.48], [7.394, 4.274, 23.537], [2.14, 0.773, 23.528], [8.742, 1.076, 19.173], [3.436, 9.515, 23.158], [1.095, 9.534, 17.908], [7.696, 6.064, 19.542], [10.161, 2.523, 21.768], [6.332, 0.745, 19.918], [10.151, 1.4, 16.013], [5.956, 2.507, 18.091], [9.833, 7.775, 23.58], [7.439, 6.021, 21.575], [5.116, 4.406, 17.926], [6.461, 4.504, 16.114], [7.436, 9.524, 21.57], [2.504, 5.997, 19.395], [1.023, 0.638, 19.89], [6.442, 6.079, 17.966], [8.803, 7.798, 19.669], [7.44, 2.531, 21.573], [3.082, 1.801, 17.596], [10.334, 4.356, 18.354], [2.188, 6.019, 21.575], [3.438, 2.518, 23.161], [7.392, 7.776, 23.529], [7.678, 9.603, 19.39], [8.763, 4.216, 19.648], [8.688, 9.521, 23.154], [4.908, 9.517, 21.768], [0.774, 0.772, 22.054], [8.688, 2.521, 23.158], [6.286, 7.774, 19.914], [8.688, 6.022, 23.16], [3.437, 6.016, 23.163], [0.773, 7.772, 22.054], [4.581, 7.769, 23.585], [4.947, 0.611, 18.082], [4.586, 4.267, 23.587], [9.325, 5.238, 15.159], [6.022, 7.769, 22.058], [1.07, 7.753, 19.858], [4.91, 6.019, 21.775], [10.348, 0.65, 17.978], [2.14, 7.768, 23.53], [0.777, 4.272, 22.058], [6.213, 4.373, 19.864], [2.445, 9.504, 19.467], [9.833, 0.769, 23.579], [10.16, 9.523, 21.762], [9.039, 6.053, 17.843], [4.581, 0.764, 23.581], [2.19, 2.528, 21.574], [3.608, 7.715, 19.77], [1.091, 4.417, 19.952], [3.612, 0.747, 19.729], [5.008, 7.796, 18.285], [6.027, 4.271, 22.062], [3.506, 4.077, 19.211], [2.342, 2.38, 19.441], [4.149, 3.551, 16.071], [4.913, 2.521, 21.774], [2.186, 9.52, 21.571], [9.836, 4.27, 23.581], [6.022, 0.769, 22.055], [8.744, 3.519, 17.074], [10.28, 7.908, 18.196], [2.144, 4.271, 23.536], [9.069, 9.522, 17.876], [10.161, 6.022, 21.771], [4.794, 0.944, 16.05], [6.541, 7.68, 14.291], [2.386, 1.673, 14.962], [10.411, 7.65, 16.161], [5.671, 2.705, 13.812], [0.71, 4.119, 16.33], [1.085, 6.068, 17.864], [0.579, 0.849, 14.125], [6.926, 9.588, 13.783], [3.527, 7.097, 13.987], [0.593, 6.092, 15.8], [5.926, 0.791, 12.878], [7.918, 5.645, 16.328], [0.613, 2.519, 18.346], [5.368, 4.156, 14.648], [5.06, 7.261, 12.706], [6.299, 9.498, 17.954], [9.811, 3.291, 15.628], [9.586, 10.042, 13.35], [3.794, 9.382, 17.915], [1.996, 6.415, 14.793], [3.84, 4.95, 13.729], [5.205, 4.706, 11.604]]}, "run_times": ["melt and quench of 2 cells with the learned potential PET-MAD, 64 runs (167 atoms): 2,076 to 5,847 s each on 4 vCPUs (AMD EPYC, Intel Xeon).", "r²SCAN relaxation, 128 runs (167 atoms): 122 to 1,165 s each on 16 vCPUs (AMD EPYC, Intel Xeon).", "HSE06 single point, 4 runs (167 atoms): 754 to 1,381 s each on 16 vCPUs (Intel Xeon)."]}